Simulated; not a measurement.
{"material": "amorphous SiO₂/largely crystalline HfO₂ with an oxide layer of 75% Dy and 25% Lu", "family": "dipole layers between amorphous silica and largely crystalline hafnia", "design": {"dopant": "Dy", "codopant": "Lu", "share": 25}, "added_cations_1e14_per_cm2": {"Dy": 5.44, "Lu": 1.81}, "method": "Learned potentials made this structure. NEP89 quenched the two films, and PET-MAD relaxed them, and then, with every mass set to 25 u, melted the middle of the stack at 5000 K, held it at 3200 K for 4.5 ps, cooled it to 1400 K in 9 ps and then to 100 K, and relaxed it. r²SCAN in our DFT code at 500 eV (PAW, Γ point, dipole correction) then relaxed it for up to 12 steps, towards 0.12 eV/Å. Atoms tagged 0 stayed where the potentials put them, and those tagged 2 moved as one body. The undoped stacks' and crystalline oxides' values were calculated beforehand in our DFT code, with the same PAW files. A threshold shift is the vacuum step of a blank, which is the same stack with a layer of HfO₂, less this stack's. The learned potential is poor for open 4f shells, so it melted Y in place of Dy, and only the DFT relaxation tells the two apart. There Dy is trivalent, with its 4f electrons held in the core, so their levels are left out of the gap.", "check_against_measurements": "This method missed its check: for six elements, differences between mean shifts were 0.32 V off, where 0.25 was allowed and predicting no change gives 0.44. That supports a large change's direction, and not its size. The other quantities are unchecked. Measured with Dy alone, in other stacks: about −0.25 V from a 1 nm cap, of which an unknown share reached the interface (Van Elshocht et al., Journal of Vacuum Science and Technology B 27, 209, 2009). No measured shift was compared for Lu.", "limits": "There is no silicon channel, gate metal or fixed charge, and the layer was put at the interface by hand. The potentials have no explicit long-range electrostatics. PET-MAD's energies favour large dipoles more than r²SCAN's do, so it probably exaggerates differences between layers. The slab's free faces can set its gap. The melt's height is fixed by an assumed volume for each oxide, which the added thickness mostly repeats.", "note": "This is one small glass. Its step scatters from glass to glass by 0.6 to 1.2 V, depending on the layer, so only the mean of many is a prediction. A state's shares are as our DFT code divides it among the atoms, and another division would give other shares.", "caution": "Some of these results are doubtful; see the notes after them.", "zero_of_the_shifts": "The blank only adds HfO₂ to HfO₂, which should shift nothing, yet its vacuum step lies 0.26 ± 0.05 V from that of the stack with no layer, for an unknown cause. So the zero of these shifts is unsure by about that much, and those from the blank were mostly more negative than the measured ones.", "threshold_shift_of_all_cells_V": {"mean": -0.38, "standard_error": 0.07, "cells": 128, "mean_from_the_stack_with_no_layer": -0.116}, "r2SCAN": {"vacuum_step_hafnia_less_silica_eV": -0.873, "slab_gap_eV": 4.565, "highest_filled_state_shares": {"Si": 0.0, "O": 0.96, "Hf": 0.04, "Dy": 0.0, "Lu": 0.0}, "lowest_empty_state_shares": {"Si": 0.0, "O": 0.4, "Hf": 0.6, "Dy": 0.0, "Lu": 0.0}, "threshold_shift_V": -0.546, "largest_force_left_eV_per_angstrom": 0.074, "dopants": {"Dy": {"effective_coordination_number": 5.3, "oxygen_bond_angstrom": 2.251, "share_of_its_oxygens_on_Si": 0.48, "share_of_its_oxygens_on_Hf": 0.56}, "Lu": {"effective_coordination_number": 6.25, "oxygen_bond_angstrom": 2.252, "share_of_its_oxygens_on_Si": 0.77, "share_of_its_oxygens_on_Hf": 0.46}}, "Si_O_Si_bridges": 39, "oxygens_on_one_Si": 18, "O_O_bonds": 0}, "structure_from_the_learned_potentials": {"cell_angstrom": [10.5, 10.5, 29.0], "elements": "Si O O Si Si Si Si O O Si Si O Si O O O O O O Si O O Si O O O O Si O Si O Si O O O O O O Si O O O Si O Si O Si Si O Si O Si Si O O Si O O O O O O O Si O Si O O O O O O O O O Hf Hf Hf O O O Hf O Hf O Hf O Hf Hf Hf O O O Hf O O Hf Hf O O Hf Hf O O O Hf O O Hf O O Hf O O O O O Hf Hf O O Hf O O Hf O O Hf Hf O O O O O O O O O O O Hf O O O Dy O Dy O O Lu Dy Dy O Dy O O O O O Dy Lu O O O", "tags": "00011000001101010111011001100101111101110100111110001101111001001010101012121222221222212211211211212121112211121121212211221222211121121121112211111111111111111111", "positions_angstrom": [[0.76, 0.581, 5.837], [4.452, 4.374, 8.003], [8.65, 3.185, 6.726], [6.25, 4.621, 14.808], [9.908, 5.306, 10.331], [4.683, 7.5, 6.537], [5.706, 1.906, 5.93], [0.191, 9.733, 6.544], [2.17, 0.05, 5.185], [8.631, 1.666, 6.137], [6.016, 8.544, 9.824], [4.594, 7.869, 10.309], [9.533, 9.768, 7.686], [8.615, 5.164, 11.366], [4.379, 6.017, 5.924], [0.699, 4.843, 11.15], [1.183, 1.844, 6.762], [2.105, 1.028, 11.537], [10.191, 1.363, 16.199], [9.136, 0.187, 16.655], [5.341, 3.475, 5.665], [5.694, 9.897, 8.957], [3.473, 1.857, 11.149], [3.704, 10.429, 7.44], [3.813, 7.754, 7.892], [5.58, 8.376, 13.345], [0.664, 9.077, 11.504], [9.352, 4.511, 7.33], [2.787, 3.875, 6.026], [10.018, 5.618, 14.88], [4.206, 8.718, 5.546], [8.126, 4.521, 12.775], [10.274, 9.576, 9.134], [3.336, 3.497, 10.725], [10.097, 6.955, 9.986], [6.83, 9.06, 11.108], [7.197, 1.58, 5.387], [9.394, 4.447, 13.885], [3.27, 4.229, 9.207], [6.752, 0.25, 13.2], [8.646, 0.603, 7.38], [7.129, 3.302, 15.218], [1.56, 3.396, 6.974], [2.054, 3.38, 8.519], [3.36, 7.361, 9.38], [8.99, 6.758, 15.301], [0.435, 8.381, 10.039], [3.93, 8.232, 13.32], [1.963, 8.106, 9.576], [7.62, 7.162, 7.685], [9.89, 1.242, 5.144], [4.726, 0.668, 8.47], [6.888, 9.236, 12.699], [4.471, 1.829, 12.386], [8.622, 8.436, 7.682], [1.734, 10.088, 12.312], [6.912, 7.309, 9.171], [4.038, 1.309, 9.738], [2.444, 4.675, 14.824], [9.582, 4.357, 8.926], [0.354, 4.46, 6.695], [3.225, 9.386, 12.424], [4.675, 0.869, 5.21], [4.265, 4.461, 6.379], [7.863, 1.056, 17.092], [3.661, 10.243, 5.815], [3.075, 5.777, 9.66], [8.454, 5.859, 7.101], [8.773, 9.466, 15.729], [5.608, 1.663, 7.547], [7.052, 5.5, 13.647], [6.298, 7.531, 6.798], [2.133, 3.51, 17.857], [6.48, 1.568, 23.854], [10.023, 8.61, 20.161], [5.042, 1.567, 22.328], [5.986, 2.007, 13.682], [10.297, 5.062, 22.324], [6.154, 10.316, 22.041], [8.925, 5.061, 23.792], [3.628, 6.822, 21.848], [10.292, 1.566, 22.325], [10.03, 1.563, 20.248], [5.04, 8.568, 22.334], [3.626, 10.32, 21.846], [7.627, 10.315, 23.426], [8.886, 3.307, 21.84], [3.333, 6.751, 19.733], [7.63, 6.815, 23.426], [7.631, 3.312, 23.424], [2.236, 8.473, 19.777], [7.512, 5.135, 19.958], [3.669, 8.572, 23.806], [0.717, 5.01, 18.435], [10.105, 3.178, 18.25], [8.88, 6.817, 21.841], [3.358, 10.327, 19.719], [8.836, 10.442, 19.828], [1.228, 8.567, 23.853], [7.25, 6.867, 18.11], [2.377, 6.817, 23.43], [8.689, 3.29, 19.757], [6.163, 3.315, 22.033], [2.26, 1.6, 19.581], [3.396, 6.761, 12.979], [3.437, 3.326, 19.665], [0.914, 3.314, 22.033], [6.486, 5.063, 23.854], [1.217, 1.594, 17.755], [2.114, 10.155, 17.964], [4.737, 8.557, 20.186], [2.379, 3.315, 23.427], [4.753, 3.508, 18.002], [4.696, 6.775, 18.251], [0.906, 6.817, 22.04], [2.057, 6.617, 17.911], [0.904, 10.318, 22.04], [8.626, 6.914, 19.693], [2.375, 10.318, 23.43], [8.921, 8.567, 23.796], [7.468, 3.598, 18.002], [5.886, 8.445, 18.416], [3.67, 1.567, 23.802], [3.635, 3.313, 21.844], [6.119, 5.165, 18.443], [6.155, 6.818, 22.042], [1.234, 5.064, 23.853], [10.291, 8.568, 22.326], [5.046, 5.064, 22.329], [10.03, 5.009, 20.144], [9.928, 10.167, 18.044], [10.038, 6.779, 18.303], [8.877, 10.318, 21.839], [4.802, 5.028, 20.141], [4.724, 1.65, 20.152], [6.481, 8.566, 23.856], [2.437, 1.493, 16.226], [10.445, 4.821, 16.247], [1.228, 1.57, 23.854], [7.539, 1.528, 19.788], [0.823, 8.435, 18.233], [4.95, 3.897, 14.182], [3.674, 5.066, 23.798], [8.92, 1.562, 23.799], [2.22, 5.045, 12.662], [3.516, 8.452, 14.894], [6.079, 1.7, 18.19], [1.018, 10.155, 13.728], [8.136, 8.486, 13.368], [10.179, 8.615, 14.376], [7.054, 7.624, 15.234], [2.343, 6.73, 15.635], [5.824, 8.877, 16.489], [3.833, 10.24, 16.158], [5.972, 5.6, 16.058], [2.208, 5.022, 19.917], [4.765, 10.332, 18.246], [7.366, 3.123, 12.612], [5.036, 1.443, 15.482], [3.59, 3.258, 15.953], [8.905, 3.131, 16.38], [0.674, 6.466, 14.057], [7.52, 8.881, 19.554], [0.905, 8.312, 16.214]]}, "structure_after_r2SCAN": {"cell_angstrom": [10.5, 10.5, 29.0], "elements": "Si O O Si Si Si Si O O Si Si O Si O O O O O O Si O O Si O O O O Si O Si O Si O O O O O O Si O O O Si O Si O Si Si O Si O Si Si O O Si O O O O O O O Si O Si O O O O O O O O O Hf Hf Hf O O O Hf O Hf O Hf O Hf Hf Hf O O O Hf O O Hf Hf O O Hf Hf O O O Hf O O Hf O O Hf O O O O O Hf Hf O O Hf O O Hf O O Hf Hf O O O O O O O O O O O Hf O O O Dy O Dy O O Lu Dy Dy O Dy O O O O O Dy Lu O O O", "tags": "00011000001101010111011001100101111101110100111110001101111001001010101012121222221222212211211211212121112211121121212211221222211121121121112211111111111111111111", "positions_angstrom": [[0.76, 0.581, 5.837], [4.452, 4.374, 8.003], [8.65, 3.185, 6.726], [5.984, 4.844, 14.389], [9.944, 5.331, 10.272], [4.683, 7.5, 6.537], [5.706, 1.906, 5.93], [0.191, 9.733, 6.544], [2.17, 0.05, 5.185], [8.631, 1.666, 6.137], [6.036, 8.581, 9.742], [4.633, 7.914, 10.284], [9.533, 9.768, 7.686], [8.611, 5.268, 11.224], [4.379, 6.017, 5.924], [0.726, 4.844, 11.07], [1.183, 1.844, 6.762], [1.967, 1.111, 11.342], [10.048, 1.606, 15.698], [8.996, 0.443, 16.185], [5.341, 3.475, 5.665], [5.697, 9.878, 8.823], [3.39, 1.871, 11.08], [3.704, 10.429, 7.44], [3.813, 7.754, 7.892], [5.555, 8.535, 13.096], [0.597, 9.114, 11.496], [9.352, 4.511, 7.33], [2.787, 3.875, 6.026], [9.965, 5.788, 14.556], [4.206, 8.718, 5.546], [8.007, 4.616, 12.562], [10.292, 9.594, 9.117], [3.365, 3.511, 10.671], [10.138, 6.974, 9.914], [6.87, 9.265, 10.92], [7.197, 1.58, 5.387], [9.22, 4.53, 13.738], [3.269, 4.255, 9.178], [6.735, 0.406, 13.055], [8.646, 0.603, 7.38], [6.834, 3.543, 14.912], [1.56, 3.396, 6.974], [2.054, 3.38, 8.519], [3.381, 7.394, 9.391], [8.927, 6.912, 14.974], [0.44, 8.399, 10.019], [3.92, 8.366, 13.042], [1.988, 8.141, 9.615], [7.62, 7.162, 7.685], [9.89, 1.242, 5.144], [4.726, 0.668, 8.47], [6.866, 9.404, 12.509], [4.29, 1.785, 12.378], [8.622, 8.436, 7.682], [1.712, 10.19, 12.168], [6.918, 7.307, 9.165], [4.064, 1.29, 9.744], [2.337, 4.888, 14.544], [9.582, 4.357, 8.926], [0.354, 4.46, 6.695], [3.211, 9.516, 12.135], [4.675, 0.869, 5.21], [4.265, 4.461, 6.379], [7.703, 1.339, 16.495], [3.661, 10.243, 5.815], [3.1, 5.8, 9.672], [8.454, 5.859, 7.101], [8.704, 9.621, 15.38], [5.608, 1.663, 7.547], [6.909, 5.654, 13.29], [6.298, 7.531, 6.798], [1.96, 3.736, 17.46], [6.244, 1.83, 23.395], [9.814, 8.87, 19.697], [4.806, 1.828, 21.869], [5.903, 2.134, 13.505], [10.061, 5.324, 21.865], [5.918, 10.577, 21.582], [8.689, 5.323, 23.333], [3.392, 7.084, 21.39], [10.056, 1.828, 21.866], [9.799, 1.821, 19.806], [4.803, 8.83, 21.875], [3.39, 10.582, 21.387], [7.391, 10.577, 22.967], [8.65, 3.568, 21.382], [3.136, 6.986, 19.289], [7.394, 7.076, 22.968], [7.394, 3.573, 22.965], [2.034, 8.724, 19.354], [7.287, 5.428, 19.485], [3.432, 8.834, 23.347], [0.53, 5.234, 18.034], [9.906, 3.376, 17.808], [8.644, 7.078, 21.383], [3.154, 10.58, 19.278], [8.625, 10.705, 19.375], [0.992, 8.829, 23.394], [7.056, 7.13, 17.57], [2.141, 7.078, 22.972], [8.469, 3.532, 19.286], [5.927, 3.577, 21.574], [2.041, 1.835, 19.155], [3.42, 6.898, 12.678], [3.24, 3.554, 19.234], [0.677, 3.576, 21.574], [6.25, 5.324, 23.395], [1.01, 1.832, 17.326], [1.915, 10.399, 17.525], [4.53, 8.813, 19.741], [2.143, 3.576, 22.968], [4.582, 3.756, 17.584], [4.482, 7.049, 17.768], [0.67, 7.078, 21.581], [1.859, 6.845, 17.551], [0.668, 10.579, 21.581], [8.407, 7.18, 19.217], [2.139, 10.579, 22.971], [8.684, 8.828, 23.338], [7.291, 3.872, 17.539], [5.676, 8.711, 17.971], [3.434, 1.829, 23.344], [3.399, 3.575, 21.386], [5.912, 5.419, 17.981], [5.919, 7.079, 21.584], [0.997, 5.326, 23.394], [10.055, 8.829, 21.867], [4.81, 5.326, 21.87], [9.802, 5.233, 19.692], [9.767, 10.498, 17.614], [9.844, 7.017, 17.876], [8.64, 10.579, 21.38], [4.592, 5.304, 19.679], [4.513, 1.894, 19.694], [6.244, 8.827, 23.397], [2.25, 1.747, 15.806], [10.415, 5.028, 15.922], [0.992, 1.832, 23.396], [7.332, 1.751, 19.221], [0.628, 8.68, 17.84], [4.73, 4.078, 13.704], [3.438, 5.327, 23.339], [8.684, 1.823, 23.34], [2.407, 5.086, 12.415], [3.452, 8.592, 14.586], [5.882, 1.924, 17.59], [1.121, 10.303, 13.629], [8.096, 8.603, 13.116], [10.125, 8.743, 14.005], [6.99, 7.801, 15.017], [2.256, 6.924, 15.336], [5.721, 9.197, 16.082], [3.549, 10.461, 15.76], [5.668, 5.836, 15.616], [2.008, 5.254, 19.517], [4.54, 10.571, 17.8], [7.265, 3.212, 12.359], [4.916, 1.664, 15.298], [3.446, 3.469, 15.63], [8.753, 3.377, 15.908], [0.6, 6.617, 13.716], [7.329, 9.118, 19.08], [0.81, 8.504, 15.84]]}, "notes_on_the_results": {"known_limit": "Where our DFT code holds a lanthanide's 4f shell in the core, it uses pslibrary's PAW files with an added f projector. That projector was set by agreement with VASP, so a repeat in VASP isn't wholly independent. "}, "run_times": ["melt and quench of 2 cells with the learned potential PET-MAD, 64 runs (164 atoms): 1,991 to 6,834 s each on 4 vCPUs (AMD EPYC, Intel Xeon).", "r²SCAN relaxation in our DFT code, 128 runs (164 atoms): 151 to 884 s each on 16 vCPUs (AMD EPYC, Intel Xeon).", "HSE06 single point in our DFT code, 4 runs (164 atoms): 485 to 964 s each on 16 vCPUs (AMD EPYC, Intel Xeon)."]}